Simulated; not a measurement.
{"material": "amorphous Ta₂Zr₂O₉ on Ge", "family": "amorphous insulators on silicon, germanium and other cubic channels", "design": {"channel": "Ge", "host": "Ta", "guest": "Zr", "share": 0.5, "nitrogen": 0}, "what": "one cell of amorphous Ta₂Zr₂O₉", "formula": "Ta16Zr16O72", "method": "Quenched from the melt with the learned potential PET-MAD, which also gave the vibrations, and relaxed with its cell in r²SCAN (our DFT code). The gap with vibrations is from one snapshot, so its difference from the gap at rest is noisy. A gap is at Γ. It passes over one filled level for every 20 anions, and up to as many empty ones that are spread over fewer than ten atoms. The optical permittivity is from r²SCAN in VASP.", "check_against_measurements": {"summary": "This method failed its check, against internal photoemission from one group on 12 channels and photoemission from seven groups on silicon. Between channels, a change in the insulator's conduction edge over the channel's valence edge was 0.68 eV off (root mean square), where 0.5 was allowed and predicting no change gives 0.70. A change of insulator was 0.69 eV off for electrons, against 0.64, and 0.87 for holes, against 0.92. Without silica, both were about twice as far off as predicting no change. Against internal photoemission, the conduction edges of insulators other than silica lay 0.5 eV too low on silicon, on average, and 0.5 eV too high on germanium. Barriers for holes were 0.7 eV too high on average, and Al₂O₃'s and HfO₂'s on silicon 0.9 to 2.3 eV too high. Nine of the alloy channels weren't compared, SiGe among them. The channel's gap, which the barrier for electrons subtracts, is unchecked, as are the density, the permittivity and the bonds.", "properties": {}}, "caveats": ["By our own rule, a cell is partly crystallised if its cations' strongest Bragg peak is over half a perfect crystal's. Glassy ones have 0.15 to 0.4 of it, and some lie between.", "The hybrid's gaps of these glasses can miss those of real films by about 2 eV either way. Silica's is 9.9 eV against a measured 8.9 (Afanas'ev and Stesmans, 2000)."], "quench_ps": 14.4, "partly_crystallised": false, "density_g_cm3": 6.175, "optical_permittivity_zz": 4.126, "gap_ev": {"r2scan": 4.188, "hse06": 5.261, "dielectric_dependent_pbe0": 5.958, "dielectric_dependent_pbe0_with_vibrations": 5.591}, "cations": {"Ta": {"anions_around": 5.375, "median_bond_angstrom": 1.951}, "Zr": {"anions_around": 6.125, "median_bond_angstrom": 2.119}}, "largest_force_left_ev_angstrom": 0.044, "structure_from_learned_potential": {"lattice_angstrom": [[11.422, 0.0, 0.0], [0.0, 11.422, 0.0], [0.0, 0.0, 11.422]], "sites_fractional": [["O", 0.4274, 0.3674, 0.1486], ["O", 0.8324, 0.1582, 0.3963], ["O", 0.572, 0.509, 0.4053], ["O", 0.0389, 0.1531, 0.9856], ["O", 0.6141, 0.3768, 0.9586], ["O", 0.4132, 0.2925, 0.8237], ["O", 0.337, 0.2802, 0.3508], ["O", 0.3322, 0.5999, 0.6179], ["Zr", 0.1857, 0.8195, 0.8484], ["O", 0.2262, 0.2939, 0.5625], ["Zr", 0.2898, 0.2143, 0.7298], ["O", 0.7793, 0.9552, 0.0291], ["O", 0.1763, 0.3664, 0.9752], ["Zr", 0.3918, 0.0108, 0.9572], ["Zr", 0.9259, 0.8572, 0.9752], ["O", 0.719, 0.8305, 0.4795], ["Ta", 0.2024, 0.4884, 0.8756], ["O", 0.2297, 0.4118, 0.7338], ["O", 0.7742, 0.5098, 0.887], ["O", 0.0957, 0.9335, 0.9477], ["Ta", 0.9641, 0.2584, 0.3976], ["Ta", 0.3627, 0.7628, 0.585], ["Zr", 0.3799, 0.6675, 0.0151], ["O", 0.9573, 0.284, 0.5587], ["O", 0.7911, 0.6118, 0.4445], ["O", 0.2357, 0.8061, 0.2559], ["Ta", 0.6515, 0.9123, 0.1442], ["O", 0.9732, 0.251, 0.2216], ["O", 0.5128, 0.0284, 0.7992], ["O", 0.7993, 0.7395, 0.7078], ["Ta", 0.0692, 0.2752, 0.0846], ["O", 0.1752, 0.0308, 0.5144], ["O", 0.9293, 0.9729, 0.5757], ["O", 0.8145, 0.7253, 0.941], ["O", 0.0166, 0.7448, 0.8525], ["O", 0.6655, 0.3513, 0.6935], ["Ta", 0.2705, 0.1628, 0.4543], ["O", 0.2777, 0.5019, 0.391], ["O", 0.3736, 0.4936, 0.9367], ["Ta", 0.459, 0.3464, 0.9723], ["O", 0.5603, 0.2064, 0.2568], ["O", 0.3223, 0.8256, 0.7293], ["O", 0.8511, 0.5783, 0.1439], ["Zr", 0.263, 0.4361, 0.2279], ["Zr", 0.0516, 0.0653, 0.8313], ["Ta", 0.2669, 0.4649, 0.546], ["Ta", 0.9417, 0.5924, 0.4912], ["O", 0.2056, 0.7864, 0.516], ["O", 0.3757, 0.1308, 0.5973], ["O", 0.5446, 0.6787, 0.9786], ["Zr", 0.3774, 0.8769, 0.3316], ["O", 0.3913, 0.9208, 0.5099], ["Zr", 0.5941, 0.3998, 0.2625], ["Zr", 0.5152, 0.9833, 0.6284], ["O", 0.8965, 0.3203, 0.794], ["O", 0.3338, 0.0261, 0.1182], ["O", 0.1076, 0.9224, 0.7149], ["O", 0.315, 0.585, 0.1525], ["O", 0.9379, 0.376, 0.0427], ["O", 0.3507, 0.06, 0.3418], ["O", 0.2257, 0.6516, 0.9068], ["O", 0.9952, 0.8096, 0.1342], ["Zr", 0.6148, 0.6811, 0.4812], ["Ta", 0.9084, 0.4408, 0.1953], ["O", 0.604, 0.5305, 0.1582], ["O", 0.7616, 0.3658, 0.2305], ["O", 0.1022, 0.4987, 0.5565], ["O", 0.6985, 0.0145, 0.2646], ["O", 0.0922, 0.4455, 0.1899], ["Ta", 0.5853, 0.4173, 0.5557], ["O", 0.0448, 0.5107, 0.8271], ["O", 0.8891, 0.9883, 0.8412], ["O", 0.2209, 0.2541, 0.1609], ["O", 0.3309, 0.8386, 0.9669], ["O", 0.5997, 0.0664, 0.4936], ["O", 0.7171, 0.1858, 0.8833], ["O", 0.4466, 0.1851, 0.0195], ["Zr", 0.0293, 0.3743, 0.6857], ["O", 0.903, 0.5226, 0.6453], ["O", 0.2636, 0.0759, 0.8424], ["Ta", 0.0747, 0.7835, 0.2724], ["O", 0.4298, 0.3911, 0.5772], ["Zr", 0.3813, 0.1756, 0.1953], ["O", 0.1154, 0.1984, 0.39], ["O", 0.9424, 0.4274, 0.375], ["O", 0.5307, 0.7955, 0.6224], ["O", 0.031, 0.6453, 0.3478], ["O", 0.9662, 0.7476, 0.5529], ["Zr", 0.699, 0.6198, 0.0413], ["Ta", 0.7439, 0.3466, 0.836], ["Zr", 0.6951, 0.0196, 0.873], ["Ta", 0.0837, 0.9015, 0.546], ["O", 0.0328, 0.8986, 0.3745], ["Ta", 0.8066, 0.8675, 0.6091], ["O", 0.7065, 0.7635, 0.1545], ["O", 0.4492, 0.7272, 0.4204], ["O", 0.5675, 0.9667, 0.0044], ["O", 0.6131, 0.5692, 0.6137], ["O", 0.1055, 0.2132, 0.745], ["Ta", 0.669, 0.143, 0.3716], ["O", 0.6993, 0.9667, 0.6926], ["Zr", 0.8916, 0.6241, 0.805], ["O", 0.6449, 0.3029, 0.4428], ["O", 0.5039, 0.8752, 0.2187]]}, "structure_after_r2scan": {"lattice_angstrom": [[11.249, -0.039, -0.118], [-0.039, 11.456, -0.072], [-0.118, -0.072, 11.493]], "sites_fractional": [["O", 0.4286, 0.3704, 0.1533], ["O", 0.8338, 0.1519, 0.3882], ["O", 0.5659, 0.505, 0.41], ["O", 0.0363, 0.1536, 0.9816], ["O", 0.6196, 0.3785, 0.9674], ["O", 0.4135, 0.2947, 0.8301], ["O", 0.3376, 0.2787, 0.3522], ["O", 0.3359, 0.5999, 0.6146], ["Zr", 0.1878, 0.8201, 0.8456], ["O", 0.2251, 0.2921, 0.5621], ["Zr", 0.292, 0.216, 0.7287], ["O", 0.7803, 0.9533, 0.0297], ["O", 0.1704, 0.3713, 0.9748], ["Zr", 0.3916, 0.0148, 0.9584], ["Zr", 0.9288, 0.858, 0.975], ["O", 0.7171, 0.828, 0.4809], ["Ta", 0.2061, 0.4897, 0.8755], ["O", 0.2324, 0.4124, 0.7341], ["O", 0.7751, 0.5096, 0.8868], ["O", 0.0991, 0.9352, 0.9451], ["Ta", 0.9643, 0.2572, 0.393], ["Ta", 0.3589, 0.7629, 0.5821], ["Zr", 0.3829, 0.675, 0.0215], ["O", 0.9573, 0.283, 0.5537], ["O", 0.7873, 0.6089, 0.4415], ["O", 0.2343, 0.8066, 0.2592], ["Ta", 0.6502, 0.9069, 0.1405], ["O", 0.9749, 0.2517, 0.2183], ["O", 0.5126, 0.0308, 0.7984], ["O", 0.7965, 0.7402, 0.7097], ["Ta", 0.0655, 0.2771, 0.0799], ["O", 0.1747, 0.033, 0.5168], ["O", 0.9261, 0.9764, 0.5779], ["O", 0.8176, 0.7226, 0.9424], ["O", 0.0186, 0.7449, 0.8521], ["O", 0.6621, 0.3481, 0.7013], ["Ta", 0.2739, 0.1614, 0.4532], ["O", 0.2778, 0.4995, 0.3922], ["O", 0.3767, 0.4948, 0.9457], ["Ta", 0.4617, 0.3483, 0.9788], ["O", 0.56, 0.2098, 0.2583], ["O", 0.3232, 0.8282, 0.725], ["O", 0.8542, 0.5791, 0.1464], ["Zr", 0.2645, 0.4404, 0.2271], ["Zr", 0.0532, 0.0651, 0.8281], ["Ta", 0.2684, 0.4627, 0.5457], ["Ta", 0.9404, 0.5933, 0.4911], ["O", 0.1983, 0.7854, 0.5167], ["O", 0.3786, 0.1317, 0.5974], ["O", 0.5477, 0.6821, 0.9793], ["Zr", 0.3827, 0.8746, 0.3265], ["O", 0.3908, 0.9189, 0.5061], ["Zr", 0.5942, 0.4039, 0.2647], ["Zr", 0.5147, 0.9833, 0.6284], ["O", 0.8977, 0.3227, 0.7902], ["O", 0.3329, 0.0272, 0.1179], ["O", 0.1066, 0.9224, 0.714], ["O", 0.3132, 0.5886, 0.1538], ["O", 0.9279, 0.374, 0.0417], ["O", 0.3541, 0.0588, 0.3407], ["O", 0.233, 0.6533, 0.9035], ["O", 0.9965, 0.8093, 0.1335], ["Zr", 0.612, 0.678, 0.4847], ["Ta", 0.9093, 0.4414, 0.1963], ["O", 0.6055, 0.5344, 0.1621], ["O", 0.7623, 0.3664, 0.233], ["O", 0.1027, 0.4987, 0.5571], ["O", 0.6833, 0.0088, 0.2663], ["O", 0.0913, 0.4483, 0.1876], ["Ta", 0.588, 0.414, 0.5599], ["O", 0.0467, 0.5133, 0.8238], ["O", 0.8884, 0.9854, 0.84], ["O", 0.2204, 0.2582, 0.158], ["O", 0.3331, 0.842, 0.9642], ["O", 0.5989, 0.0655, 0.4938], ["O", 0.7207, 0.1852, 0.8884], ["O", 0.4471, 0.1877, 0.0237], ["Zr", 0.03, 0.3736, 0.6823], ["O", 0.9017, 0.5243, 0.6418], ["O", 0.2631, 0.0784, 0.84], ["Ta", 0.071, 0.784, 0.2751], ["O", 0.4306, 0.3872, 0.582], ["Zr", 0.3799, 0.1767, 0.1969], ["O", 0.1159, 0.1947, 0.3872], ["O", 0.9459, 0.4268, 0.3747], ["O", 0.5305, 0.7932, 0.6204], ["O", 0.0279, 0.6463, 0.3491], ["O", 0.96, 0.7503, 0.553], ["Zr", 0.7022, 0.6171, 0.0413], ["Ta", 0.7467, 0.3444, 0.8416], ["Zr", 0.6952, 0.0192, 0.8734], ["Ta", 0.0805, 0.9053, 0.5453], ["O", 0.0268, 0.8997, 0.3749], ["Ta", 0.806, 0.8661, 0.6113], ["O", 0.7138, 0.7628, 0.1538], ["O", 0.4462, 0.7255, 0.4173], ["O", 0.5667, 0.9668, 0.002], ["O", 0.6175, 0.566, 0.6159], ["O", 0.106, 0.214, 0.744], ["Ta", 0.6666, 0.1422, 0.373], ["O", 0.6974, 0.9664, 0.6926], ["Zr", 0.891, 0.6243, 0.8046], ["O", 0.651, 0.3019, 0.4473], ["O", 0.4968, 0.8555, 0.2009]]}, "run_times": ["r²SCAN and HSE06 on the channel's crystal in our DFT code (8 atoms): 44 s on 16 vCPUs (Intel Xeon).", "melt, quench and vibrations of the glass with PET-MAD, 6 runs (104 atoms): 978 to 2,252 s each on 4 vCPUs (AMD EPYC, Intel Xeon).", "r²SCAN relaxation of the glass in our DFT code, 6 runs (104 atoms): 138 to 628 s each on 16 vCPUs (AMD EPYC, Intel Xeon).", "levels of the glass in our DFT code, once with HSE06 and twice with dielectric-dependent PBE0, 6 runs (104 atoms): 210 to 450 s each on 16 vCPUs (AMD EPYC).", "melt and quench of the insulator on the channel with PET-MAD, 10 runs (221 atoms): 665 to 1,558 s each on 16 vCPUs (AMD EPYC, Intel Xeon).", "r²SCAN relaxation of the stack in our DFT code, 10 runs (221 atoms): 251 to 601 s each on 16 vCPUs (AMD EPYC, Intel Xeon)."]}